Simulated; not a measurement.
{"formula": "Ac2PaSnN5", "space_group": "Cmc2_1", "property": "Mössbauer parameters", "of": {"nucleus": "119Sn"}, "method": {"name": "r²SCAN", "program": "dft", "known_error": "In our tests its isomer shifts missed 27 measured ones by 0.12 mm/s on average, and its splittings were typically a quarter off, and too large for tin(II)."}, "notes": ["The parameters are for atoms at rest. Velocities are for the γ ray of 23.87 keV. The splitting has the sign of eQVzz, for the excited level's tabulated quadrupole moment Q of −132 mb (Stone, IAEA, INDC(NDS)-0833, 2021).", "The isomer shift is against CaSnO₃ or SnO₂, from the density at the nucleus by a straight line that is fitted to the measured shifts of 27 sites. How well it ranks similar crystals hasn't been tested.", "Spin–orbit coupling is left out, which can move the gradients at and beside Pa and Sn. In our tests it moved some heavy elements' by next to nothing, and Bi's in Bi₂Se₃ by over half.", "The remaining notes are on the crystal's structure and ground state.", "Few compounds of Pa have been made, so a missing competing phase is likelier than usual.", "The gap in r²SCAN is typically 20 to 30% too narrow, by our tests.", "With spin–orbit coupling a gap in r²SCAN is usually too narrow, so it needn't be nearer the real one than the gap without."], "structure": {"cell": {"a": 3.591, "b": 14.991, "c": 11.137}, "sites": [["Ac", "4a", 0, 0.1136, 0], ["Ac", "4a", 0, 0.1301, 0.4128], ["Pa", "4a", 0, 0.2168, 0.6966], ["Sn", "4a", 0, 0.4894, 0.2282], ["N", "4a", 0, 0.0576, 0.6536], ["N", "4a", 0, 0.2822, 0.0689], ["N", "4a", 0, 0.2961, 0.323], ["N", "4a", 0, 0.3699, 0.6924], ["N", "4a", 0, 0.498, 0.9131]], "relaxed_in": "r²SCAN", "starting_structure": "a calculated one from the Alexandria database"}, "values": {"sites": {"Sn": {"isomer_shift_mm_per_s": 0.98, "quadrupole_splitting_mm_per_s": -0.62, "Vzz_1e21_V_per_m2": 7.38, "asymmetry": 0.21, "Vzz_axis": "towards a neighbouring N"}}}, "ground_state": {"method": "r²SCAN", "program": "dft", "energy_above_hull_meV_per_atom": 0, "magnetic_order": "none"}, "notes_on_the_results": {"notes": ["By Löwdin's projections, Sn's valence shell holds 0.93 s and 1.73 p electrons, of which the p orbital along the axis of Vzz holds 0.56 electrons, and the two across it 0.58 each on average. These counts move charge from anions to cations, so they compare only between sites with like neighbours, and to about 0.03 electron. In our tests an imbalance of under 0.2 electron followed the gradient poorly. In a few test crystals an s electron was worth about +3.6 mm/s of shift, and a p electron −0.4."]}, "run_times": {"this_property": ["r²SCAN single point with electric field gradients (18 atoms, 144 k-points): 2.2 min on 4 vCPUs (Intel Xeon).", "r²SCAN single point (18 atoms, 144 k-points): 1.8 min on 4 vCPUs (Intel Xeon).", "Together these used 16 vCPU-minutes."]}}